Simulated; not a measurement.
{"formula": "RbPu4O12", "space_group": "P-1", "property": "orbital make-up of the electronic states", "method": {"name": "r²SCAN+U (U = 1 eV on Pu), with Löwdin's projections of the states", "program": "dft", "known_error": "We haven't tested it with a U on an f shell, and without a U another choice of orbitals often changes a share by 10 to 60% of itself, and typically moves a centre by 0.1 eV, or by 0.3 for an early metal's d and 0.7 for a metal's p."}, "notes": ["The DFT code projects the states on free atoms' orbitals, made orthogonal by Löwdin's method, and our own script averages over energy, so counts and shares are approximate.", "A shell's centre is the mean energy of the middle 80% of its filled states, over all its element's atoms, and its marks are the means around their 10% and 90% points. Its count includes its share of the bonds, so a formally empty shell has one too.", "What a shell has below the lowest energy that is counted, as in the 2s bands of N, O and F, is left out, so its count can be short.", "Energies are from the valence-band top, and states are counted down to −12 eV, or −17 for Rb 4p. A shell may have gaps between its marks, so its centre is a mean and needn't be a level. Weight in a distant band can pull a mark far out, and the centre too.", "The U lowers the filled states of the shell that it acts on and raises the empty ones, so these figures depend on its size.", "In reality the 5f states of Pu are much changed by spin–orbit coupling and by correlation, which are left out, so their figures are only a rough guide.", "The shares of the highest filled and the lowest empty state are means over any states that are degenerate with them. Those within 0.3 eV can differ, since a flatter band nearby can outweigh that state.", "The rest of the states lies in shells that aren't named, such as most elements' outer s, or in no orbital, as between the atoms. Most metals' empty p shells aren't projected on, so their neighbours' counts and shares take in part of that weight.", "The d shell of Pu is wide enough to take in part of the neighbours' states, so its weight in the filled states can be too high.", "These states are calculated without spin–orbit coupling, which would split Rb 4p.", "The remaining notes are on the crystal's structure and ground state.", "With spin–orbit coupling a gap in r²SCAN+U is usually too narrow, so it needn't be nearer the real one than the gap without.", "r²SCAN+U can choose the wrong magnetic order, or give one to a crystal that really has none.", "With a U, an order of the f orbitals can distort a crystal far more than it really does."], "caution": "The crystal's structure or ground state is in some doubt; see the notes after the results.", "values": {"filled_shells": {"Rb 4p": {"electrons_per_atom": 5.9, "centre_eV": -9.35, "lower_mark_eV": -9.4, "upper_mark_eV": -8.3}, "Pu 6d": {"electrons_per_atom": 1.4, "centre_eV": -3.91, "lower_mark_eV": -5.0, "upper_mark_eV": -2.5}, "Pu 5f": {"electrons_per_atom": 4.8, "centre_eV": -2.09, "lower_mark_eV": -3.8, "upper_mark_eV": -0.7}, "O 2p": {"electrons_per_atom": 4.4, "centre_eV": -3.13, "lower_mark_eV": -4.7, "upper_mark_eV": -1.3}}, "shares_within_0.3_eV_of_the_valence_band_top_percent": {"O 2p": 50, "Pu 5f": 44, "Pu 6d": 1, "the rest": 4}, "shares_within_0.3_eV_of_the_conduction_band_bottom_percent": {"Pu 5f": 79, "O 2p": 17, "Pu 6d": 1, "the rest": 3}, "shares_of_the_highest_filled_state_percent": {"O 2p": 51, "Pu 5f": 44, "Pu 6d": 1, "the rest": 5}, "shares_of_the_lowest_empty_state_percent": {"Pu 5f": 81, "O 2p": 15, "Pu 6d": 2, "the rest": 2}, "other_spins_edge_below_the_valence_band_top_eV": 0.82, "other_spins_edge_above_the_conduction_band_bottom_eV": 0.08, "top_and_bottom_have_opposite_spins": false}, "structure": {"cell": {"a": 7.243, "b": 7.322, "c": 7.37, "alpha": 109.65, "beta": 108.67, "gamma": 109.05}, "sites": [["Rb", "1a", 0, 0, 0], ["Pu", "1b", 0, 0, 0.5], ["Pu", "1c", 0, 0.5, 0], ["Pu", "1d", 0.5, 0, 0], ["Pu", "1h", 0.5, 0.5, 0.5], ["O", "2i", 0.0155, 0.2739, 0.7888], ["O", "2i", 0.212, 0.2095, 0.4842], ["O", "2i", 0.2218, 0.7271, 0.9854], ["O", "2i", 0.279, 0.0074, 0.7851], ["O", "2i", 0.2835, 0.4983, 0.2856], ["O", "2i", 0.4852, 0.2097, 0.2226]], "relaxed_in": "r²SCAN+U (U = 1 eV on Pu)", "starting_structure": "a calculated one from the Alexandria database"}, "ground_state": {"method": "r²SCAN+U", "program": "dft", "energy_above_hull_meV_per_atom": 159, "magnetic_order": "ferrimagnetic", "kind_of_order_is_decided_in_this_method": false}, "notes_on_the_results": {"notes": ["The highest energy at which Rb 4p holds most of the states is −9.28 eV, and the next band begins 3.55 eV above that.", "The remaining notes are on the crystal's structure and ground state.", "The crystal's relaxation began in space group Im-3m with 17 atoms in the primitive cell, and didn't keep that symmetry.", "The ground state's moments on plutonium are the spins alone, without the orbital moments that spin–orbit coupling brings. The real moments on plutonium, and their order, may be quite different, or they may vanish.", "The magnetic order is undecided, since the lowest states are too close to rank with confidence.", "The electrons with a U may settle in several states, and this is the lowest that a search found in this cell."]}, "run_times": {"this_property": ["r²SCAN+U single point with density of states (34 atoms, 3×3×3 k-mesh, 7×7×7 k-mesh for the density of states, spin-polarised): 9.8 min on 16 vCPUs (Intel Xeon)."]}}